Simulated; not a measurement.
{"formula": "NaCl", "space_group": "Fm-3m", "property": "refractive index and optical absorption", "method": {"name": "r²SCAN by independent particles, moved to HSE06's gap, without excitons, local fields, phonons or spin–orbit coupling", "program": "dft", "known_error": "In our tests on 54 crystals with direct gaps over 1.2 eV, it missed the refractive index measured below the gap by 3% on average, while Abbe numbers were about a quarter too high, and absorption near the edge was often only half the measured."}, "notes": ["The onsets rest on HSE06's gap, which is too narrow in such halides, and leave out excitons, which lower a real edge and so take back part of that error. In our tests on five, that gap lay from 1.5 eV under the measured edge of absorption to 0.3 above it.", "The remaining notes are on the crystal's structure and ground state.", "The gap of a halide in r²SCAN is typically 25 to 35% too narrow, by our tests."], "structure": {"cell": {"a": 5.606}, "sites": [["Na", "4a", 0, 0, 0], ["Cl", "4b", 0.5, 0.5, 0.5]], "relaxed_in": "r²SCAN", "starting_structure": "a measured one from the Crystallography Open Database"}, "values": {"refractive_index_at_long_wavelengths": 1.58, "electronic_permittivity": 2.51, "refractive_index_at_589_nm": 1.6, "abbe_number": 49, "onset_of_direct_absorption_at_1_per_μm_eV": 6.56, "onset_above_band_gap_eV": 0.01, "onset_of_direct_absorption_at_10_per_μm_eV": 7.19, "direct_absorption_at_589_nm_per_μm": 0, "efficiency_of_an_ideal_solar_cell_0.5_μm_thick_by_direct_absorption_percent": 0.0}, "measured": ["The measured optical gap is 7.9 eV, at an unstated temperature, from the lowest absorption peak, taken here to be of the form with space group Fm-3m (quoted by Onishi and Fu, arXiv:2406.06783, 2024).", "The measured electronic permittivity is 2.34 (quoted by Onishi and Fu, arXiv:2406.06783, 2024).", "The measured refractive index is 1.527, for light of 1.768 μm, at 293 K (quoted by Durvasula and Murarka, GACIAC HB-84-01, 1984).", "A measured optical gap includes the effect of vibrations, which usually narrow it, by as much as 1 eV in the widest gaps. The exciton's binding lowers it too, and only some calculations include that. It can lie above a calculated one where the gap is indirect or forbidden, or where it is read from a Tauc plot, which depends on the kind of transition that is assumed.", "An index that is measured with visible or near-infrared light lies above its long-wavelength limit, and the more so the nearer the light is to the gap.", "Measured: electronic permittivity 2.35.", "Measured: electronic permittivity 2.25 (cubic).", "Measured: refractive index 1.54 (approximate).", "Measured: refractive index 1.544 (halite, cubic, at 589 nm)."], "ground_state": {"method": "r²SCAN", "program": "dft", "energy_above_hull_meV_per_atom": 0, "magnetic_order": "none"}, "notes_on_the_results": {"notes": ["Every transition is moved up by 0.58 eV, which makes the least direct gap 6.56 eV, as in HSE06. That is also its band gap.", "The transition across r²SCAN's least direct gap, at Γ, is allowed: its Kane energy 2|p|²/m is 9.4 eV, as a mean over polarisations. That is summed over the 3 transitions within about 0.03 eV of the lowest.", "Up to 14 eV, the mean ε₂, smoothed, has peaks of 5.6 at 10.0 eV and 5.2 at 12.1 eV."]}, "run_times": {"this_property": ["HSE06 single point (2 atoms, 5×5×5 k-mesh): 8 s on 16 vCPUs (Intel Xeon).", "r²SCAN single point with independent-particle optics, 2 runs (2 atoms, 7×7×7 k-mesh): 2 s (1 k-point for the optics, 7 empty bands) and 10 s (10 empty bands) on 4 vCPUs (Intel Xeon).", "Together these used 2.9 vCPU-minutes."]}}